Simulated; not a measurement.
{"formula": "BaAgIrF6", "space_group": "P312", "property": "dielectric response", "method": {"name": "r²SCAN perturbation theory, at 0 K", "program": "dft"}, "notes": ["The indices and the reflectance, at normal incidence, hold well below the gap and above the vibrations, and the polarisability is by Clausius and Mossotti's relation. A single permittivity is a mean over directions, and the single index and the reflectance follow from the mean electronic permittivity. The principal indices are listed lowest first, and the birefringence is their spread.", "Tensors have x along a and y in the plane of a and b, and a Born tensor is that of the atom at its site's listed position, with a row for each direction of the field.", "The listed frequencies are harmonic, at Γ and transverse, with each degenerate set given once, and a negative one is imaginary. Stability away from Γ wasn't calculated.", "The values leave out spin–orbit coupling.", "The remaining notes are on the crystal's structure and ground state.", "r²SCAN puts Cu's and Ag's filled d levels too high, so such a compound's gap is typically 1 to 2 eV too narrow, and can close.", "With spin–orbit coupling a gap in r²SCAN is usually too narrow, so it needn't be nearer the real one than the gap without."], "caution": "Some of these results are doubtful; see the notes after them.", "structure": {"cell": {"a": 5.931, "c": 5.243}, "sites": [["Ag", "1a", 0, 0, 0], ["Ba", "1d", "1/3", "2/3", 0.5], ["Ir", "1e", "2/3", "1/3", 0], ["F", "6l", 0.3855, 0.0511, 0.785]], "relaxed_in": "r²SCAN", "starting_structure": "a calculated one from the Alexandria database"}, "values": {"static_permittivity": null, "electronic_permittivity": 2.5, "ionic_permittivity": null, "refractive_index": 1.58, "principal_refractive_indices": [1.536, 1.604, 1.604], "birefringence": 0.068, "reflectance_below_the_gap": 0.051, "electronic_polarisability_Å3_per_formula_unit": 12.7, "static_permittivity_tensor": null, "electronic_permittivity_tensor": [[2.57, 0, 0], [0, 2.57, 0], [0, 0, 2.36]], "born_charges_e": [{"site": "Ag", "mean": 1.3, "tensor": [[1.54, 0, 0], [0, 1.54, 0], [0, 0, 0.8]]}, {"site": "Ba", "mean": 2.79, "tensor": [[2.72, 0, 0], [0, 2.72, 0], [0, 0, 2.95]]}, {"site": "Ir", "mean": 2.5, "tensor": [[2.64, 0, 0], [0, 2.64, 0], [0, 0, 2.23]]}, {"site": "F", "mean": -1.1, "tensor": [[-0.94, -0.29, -0.04], [-0.29, -1.36, -0.64], [-0.01, -0.66, -1.0]]}], "infrared_active_frequencies_cm-1": [-41, 68, 81, 92, 139, 169, 173, 228, 236, 266, 464, 464, 501], "permittivity_that_each_adds": null, "other_optical_frequencies_cm-1": [180, 305, 539], "highest_polar_longitudinal_frequency_cm-1": 527}, "ground_state": {"method": "r²SCAN", "program": "dft", "energy_above_hull_meV_per_atom": 99, "magnetic_order": "none"}, "notes_on_the_results": {"notes": ["The static permittivity is too unsure to count as a result. A vibration at Γ is imaginary, at 41i cm⁻¹, so in r²SCAN the crystal would distort, unless zero-point motion or heat holds it. The ions' response holds only at a minimum. Moving the atoms along the vibration at 41i cm⁻¹ would lower the space group to P3. From the electrons and the real vibrations alone, the static permittivity would be 6.25 in the plane of a and b and 4.33 along c, with a mean of 5.61. That leaves out a polar vibration that came out imaginary or at zero, so a real crystal's value may be far higher for a field along that vibration's dipole.", "The lowest optical vibration's kinetic energy is 44% F, 28% Ag, 17% Ir and 11% Ba, and the highest one's 100% F."], "on_the_method": {"known_error": "In our tests against measurements, in r²SCAN, electronic permittivities under 5, in transition metals' compounds, were typically 10% off (4 crystals)."}}, "run_times": {"this_property": ["r²SCAN DFPT Γ-point phonons, permittivity and Born charges with their ground state (9 atoms, 5×5×5 k-mesh, further k-points of its own for the field's response): 25 s on 16 vCPUs (Intel Xeon)."]}}